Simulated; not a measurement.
{"formula": "Pt3Cu6Au", "space_group": "P2_1/m", "property": "orbital make-up of the electronic states", "method": {"name": "r²SCAN, with Löwdin's projections of the states", "program": "our DFT code", "known_error": "In our tests on 61 crystals, our DFT code and VASP agreed within 0.05 eV on a centre and 1 point on a share nine times in ten, but another choice of orbitals often changes a share by 10 to 60% of itself, and typically moves a centre by 0.1 eV, or by 0.3 for an early metal's d and 0.7 for a metal's p."}, "notes": ["Our DFT code projects the states on free atoms' orbitals, made orthogonal by Löwdin's method, and our own script averages over energy, so counts and shares are approximate.", "A shell's centre is the mean energy of the middle 80% of its filled states, over all its element's atoms, and its marks are the means around their 10% and 90% points. Its count includes its share of the bonds, so a formally empty shell has one too.", "Energies are from the Fermi level, and states are counted down to −12 eV. A shell may have gaps between its marks, so its centre is a mean and needn't be a level. Weight in a distant band can pull a mark far out, and the centre too.", "Densities of states are of both spins, and are converged to about 5%, except beside narrow peaks and in dips. Those at the Fermi level are averaged over about 0.1 eV, so beside a steep edge they take in its tail.", "The rest of the states lies in shells that aren't named, such as most elements' outer s, or in no orbital, as between the atoms. Most metals' empty p shells aren't projected on, so their neighbours' counts and shares take in part of that weight.", "These states are calculated without spin–orbit coupling, which would split Au 5d and Pt 5d."], "values": {"filled_shells": {"Pt 5d": {"electrons_per_atom": 9.2, "centre_eV": -3.11, "lower_mark_eV": -5.5, "upper_mark_eV": -0.7}, "Cu 3d": {"electrons_per_atom": 9.8, "centre_eV": -2.47, "lower_mark_eV": -4.3, "upper_mark_eV": -1.2}, "Au 5d": {"electrons_per_atom": 9.7, "centre_eV": -4.87, "lower_mark_eV": -6.3, "upper_mark_eV": -2.1}}, "states_at_the_fermi_level_per_eV_per_atom": 0.34, "mean_states_per_eV_per_atom_in_ranges_from_the_fermi_level": {"−1.5 to 0 eV": 1.28, "−0.3 to 0 eV": 0.45, "0 to 0.3 eV": 0.31, "0 to 1.5 eV": 0.26}, "shares_at_the_fermi_level_percent": {"Pt 5d": 34, "Cu 3d": 26, "Au 5d": 2, "the rest": 38}, "states_at_the_fermi_level_per_eV_per_atom_of_its_element": {"Pt 5d": 0.39, "Cu 3d": 0.15, "Au 5d": 0.053}}, "structure": {"cell": {"a": 8.136, "b": 3.858, "c": 8.493, "beta": 93.27}, "sites": [["Pt", "2e", 0.052, 0.25, 0.3992], ["Pt", "2e", 0.2535, 0.25, 0.9898], ["Pt", "2e", 0.8467, 0.25, 0.8036], ["Cu", "2e", 0.1465, 0.25, 0.7011], ["Cu", "2e", 0.3521, 0.25, 0.2917], ["Cu", "2e", 0.5497, 0.25, 0.9071], ["Cu", "2e", 0.6531, 0.25, 0.1988], ["Cu", "2e", 0.7529, 0.25, 0.4987], ["Cu", "2e", 0.9494, 0.25, 0.1017], ["Au", "2e", 0.4456, 0.25, 0.6084]], "relaxed_in": "r²SCAN", "starting_structure": "a calculated one from the Alexandria database"}, "ground_state": {"method": "r²SCAN", "program": "our DFT code", "energy_above_hull_meV_per_atom": 12, "magnetic_order": "none"}, "notes_on_the_results": {"notes": ["Within 1.5 eV of the Fermi level the density of states, per eV and atom and averaged over about 0.1 eV, is highest (2.37) at the lower end of that range. Within 1.5 eV of the Fermi level it is lowest (0.22) at +0.80 eV."]}, "run_times": {"this_property": ["Our DFT code, r²SCAN single point with density of states (20 atoms, 225 k-points, 1,088-point k-mesh for the density of states): 4.0 min on 16 vCPUs (Intel Xeon)."]}}